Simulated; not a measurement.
{"formula": "Sc8N5", "space_group": "R-3m", "property": "Raman spectrum", "method": {"name": "harmonic modes at Γ, from force constants by perturbation theory in r²SCAN", "program": "The DFT code, with our own scripts for the modes and their symmetries", "known_error": "In our tests on 8 metals, half of 23 measured Raman lines were met within 2.1%, but three were 13 to 15% off."}, "notes": ["Only a few kinds of bond are examined in naming a mode's motion, so it may also stretch others.", "The lines' areas aren't calculated.", "The k-points can move a metal's low modes far: in our tests a denser mesh raised one by half in one metal, and made a large imaginary one real in another."], "caution": "Some of these results are doubtful; see the notes after them.", "values": {"lines_allowed_by_symmetry": 12, "strongest_line_cm-1": null, "strongest_line_percent_of_area": null, "strongest_line_efficiency_1e-9_per_cm_per_sr": null, "total_efficiency_1e-9_per_cm_per_sr": null, "lines": [{"frequency_cm-1": 53, "symmetry": "Eg", "kinetic_energy_and_motion": "Sc 86%"}, {"frequency_cm-1": 111, "symmetry": "Eg", "kinetic_energy_and_motion": "Sc 86%"}, {"frequency_cm-1": 125, "symmetry": "A1g", "kinetic_energy_and_motion": "Sc 89%"}, {"frequency_cm-1": 201, "symmetry": "A1g", "kinetic_energy_and_motion": "Sc 88%"}, {"frequency_cm-1": 213, "symmetry": "Eg", "kinetic_energy_and_motion": "Sc 100%"}, {"frequency_cm-1": 231, "symmetry": "Eg", "kinetic_energy_and_motion": "Sc 100%"}, {"frequency_cm-1": 325, "symmetry": "A1g", "kinetic_energy_and_motion": "Sc 99%"}, {"frequency_cm-1": 412, "symmetry": "A1g", "kinetic_energy_and_motion": "N 72%, Sc 28%; stretches Sc–N"}, {"frequency_cm-1": 416, "symmetry": "A1g", "kinetic_energy_and_motion": "Sc 82%, N 18%"}, {"frequency_cm-1": 454, "symmetry": "Eg", "kinetic_energy_and_motion": "N 86%; stretches Sc–N"}, {"frequency_cm-1": 474, "symmetry": "Eg", "kinetic_energy_and_motion": "N 86%; stretches Sc–N"}, {"frequency_cm-1": 499, "symmetry": "A1g", "kinetic_energy_and_motion": "N 87%; stretches Sc–N"}], "optical_modes_by_where_symmetry_allows_them": {"Raman": "6A1g + 6Eg", "infrared": "6A2u + 6Eu"}}, "structure": {"cell": {"a": 3.213, "c": 63.502}, "sites": [["Sc", "6c", 0, 0, 0.0593], ["Sc", "6c", 0, 0, 0.1895], ["Sc", "6c", 0, 0, 0.3137], ["Sc", "6c", 0, 0, 0.4388], ["N", "3a", 0, 0, 0], ["N", "6c", 0, 0, 0.1247], ["N", "6c", 0, 0, 0.3751]], "relaxed_in": "r²SCAN", "starting_structure": "a calculated one, made by putting other elements into a structure from the Materials Project or the Crystallography Open Database and relaxing it with the learned potential PET-OMat"}, "ground_state": {"method": "r²SCAN", "program": "dft", "energy_above_hull_meV_per_atom": 28, "magnetic_order": "none"}, "notes_on_the_results": {"notes": ["In r²SCAN the crystal has no gap, so any laser would be in resonance.", "A separate calculation of its harmonic spectrum, by frozen waves, found no imaginary mode at its own wavevectors."]}, "run_times": {"this_property": ["r²SCAN DFPT Γ-point phonons with their ground state (13 atoms, 512 k-points): 39 min on 16 vCPUs (Intel Xeon)."]}}